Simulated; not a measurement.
{"formula": "Sr2AlGeP", "space_group": "P2_1/m", "property": "electronic permittivity and Born charges", "method": {"name": "HSE06 perturbation theory, with the ions held, on the structure from r²SCAN+rVV10", "program": "dft", "known_error": "In our tests of HSE06 on 19 crystals without moments, the electronic permittivity was typically 2% from the measured one, and at worst 35% too low."}, "notes": ["The indices and the reflectance, at normal incidence, hold well below the gap and above the vibrations, and the polarisability is by Clausius and Mossotti's relation. A single permittivity is a mean over directions, and the single index and the reflectance follow from the mean electronic permittivity. The principal indices are listed lowest first, and the birefringence is their spread.", "Tensors have x along a and y in the plane of a and b, and a Born tensor is that of the atom at its site's listed position, with a row for each direction of the field. An element's sites are numbered in the structure's order.", "The structure's stability wasn't tested in HSE06."], "caution": "Some of these results are doubtful; see the notes after them.", "values": {"electronic_permittivity": 11.2, "refractive_index": 3.35, "principal_refractive_indices": [3.034, 3.198, 3.767], "birefringence": 0.733, "reflectance_below_the_gap": 0.292, "electronic_polarisability_Å3_per_formula_unit": 26.2, "electronic_permittivity_tensor": [[9.82, 0, 0.5], [0, 14.2, 0], [0.5, 0, 9.61]], "born_charges_e": [{"site": "Sr1", "mean": 2.19, "tensor": [[2.19, 0, 0.04], [0, 2.1, 0], [-0.06, 0, 2.27]]}, {"site": "Sr2", "mean": 2.5, "tensor": [[2.49, 0, -0.01], [0, 2.06, 0], [0.14, 0, 2.94]]}, {"site": "Al", "mean": 1.84, "tensor": [[1.55, 0, 0.47], [0, 3.55, 0], [0.51, 0, 0.41]]}, {"site": "Ge", "mean": -3.14, "tensor": [[-2.16, 0, 0.04], [0, -4.79, 0], [0.01, 0, -2.48]]}, {"site": "P", "mean": -3.38, "tensor": [[-4.07, 0, -0.53], [0, -2.93, 0], [-0.6, 0, -3.15]]}]}, "structure": {"cell": {"a": 7.521, "b": 4.246, "c": 9.296, "beta": 107.16}, "sites": [["Sr", "2e", 0.176, 0.25, 0.4004], ["Sr", "2e", 0.2295, 0.25, 0.9625], ["Al", "2e", 0.5078, 0.25, 0.7311], ["Ge", "2e", 0.6812, 0.25, 0.3031], ["P", "2e", 0.8235, 0.25, 0.8238]], "relaxed_in": "r²SCAN+rVV10", "starting_structure": "a calculated one from the Alexandria database"}, "ground_state": {"method": "r²SCAN+rVV10", "program": "dft", "energy_above_hull_meV_per_atom": 47, "magnetic_order": "none"}, "notes_on_the_results": {"notes": ["The DFT code puts the error of ε∞ from its k-points at 0.28, or 2.5% of its mean, which is within the 5% that we allow.", "Where the gap without exact exchange is narrow or closed, as it is here, HSE06's electronic permittivity can be far off.", "The remaining notes are on the crystal's structure and ground state.", "In r²SCAN+rVV10, a gap as narrow as this crystal's is often half the real one, or less."]}, "run_times": {"this_property": ["HSE06 single point (10 atoms, 32 k-points): 31 s on 16 vCPUs (Intel Xeon).", "HSE06 DFPT permittivity and Born charges with their ground state (10 atoms, 32 k-points, 1,344-point k-mesh for the field's response in a reduced basis, 12-point k-mesh for the exact exchange in that response): 50 min on 32 vCPUs (Intel Xeon).", "Together these used 27 vCPU-hours."]}}